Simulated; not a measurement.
{"material": "Zr₆FeAl₂ on CdZnTe₂(110)", "family": "metallic compounds on III–V and II–VI semiconductors", "design": {"semiconductor": "CdZnTe2", "face": "(110)", "contact": "Zr6FeAl2"}, "name": "Zr₆FeAl₂ on CdZnTe₂(110)", "semiconductor": "CdZnTe2", "semiconductor_face": "(110)", "contact": "Zr6FeAl2", "contact_structure": "relaxed from COD 8104156", "contact_space_group": "P-62m", "spin": "none, so any magnetic order is left out", "terminating_element": null, "segregated_element": null, "method": "Periodic cells of alternating semiconductor and contact, each with two interfaces and its own orientation of the contact, which takes the strain. The learned potential PET-MAD chose each cell's endings and arrangement. Our DFT code then relaxed all but the semiconductor's middle in r²SCAN (PAW, 480 eV). A barrier joins r²SCAN's Fermi level to the bulk's HSE06 band edges through the electrostatic potential in that middle, with spin–orbit coupling in the valence edge. It and the interface energy are means of the cell's two interfaces. The interface energy is against the bulk semiconductor and the strained contact, whose strain energy is the learned potential's, at the chemical potentials given, which are in the middle of any range that is left free, and against the pure element for any added atoms. That with no reservoir has each cell at the potentials that favour it least, of those that the two crystals allow with the difference between the two mixed elements held as given. A relaxation has settled once its forces are under 0.12 eV/Å and the next step promises under 0.03 eV, or once they are under 0.35 eV/Å and two steps have gained under 0.03 eV.", "check_against_measurements": {"summary": "This method failed its comparison with measurements on such contacts. Against 47 published barriers of cleanly laid contacts on III–V crystals, nearly all pure metals and two on an antimony-covered face, it was 0.30 eV off (root mean square), and 0.19 eV too low on average. The difference between two contacts on one crystal was 0.22 eV off, which is worse than the 0.17 eV of predicting none, though the difference between two semiconductors under one metal did beat that. These compounds, the ordered alloys and interface energies are unchecked. So these values are this method's, and aren't known to be a real contact's.", "properties": {}}, "notes": ["with one cell, the barrier is that of the arrangement found, and another search could give a different one", "every interface is clean and at 0 K; the search lets the outer 3 to 4 Å of each crystal mix, which for a reactive metal can take up most or all of the contact, as that may be only 11 Å thick", "the search is short and can miss the lowest arrangement, and the barriers have no image lowering or band bending", "the k-mesh is shifted to leave out the zone's centre, so states at a band's very edge aren't sampled; a negative barrier means that the Fermi level lies in the band, and its size is rough", "VASP supplied the band edges' small steps from the k-mesh to the true extrema, and the spin–orbit shift", "the two mixed elements' chemical potentials differ as the energies of formation of CdTe and ZnTe do, or as nearly as the contact allows", "CdZnTe₂ is an ordered crystal, which stands for the alloy with equal parts", "a parent compound's calculated gap is 0.2 to 0.4 eV too narrow, so this crystal's is probably narrower than the real alloy's", "the comparison with measurements above has no II–VI crystal; in a separate one, electron barriers on ZnS, ZnTe and CdTe were nearly 0.4 eV too low"], "caution": "Some of these results are doubtful; see the notes after them.", "electron_barrier_eV": 0.13, "hole_barrier_eV": 1.35, "hse06_band_gap_eV": 1.48, "interface_energy_J_per_m2": 0.3, "interface_energy_with_no_reservoir_J_per_m2": 0.51, "values_are": "means over the cells", "cells_without_a_result": 0, "barrier_standard_error_eV": 0.14, "barrier_standard_error_is": "from the 0.14 eV by which such a contact's cells usually scatter", "chemical_potentials_against_the_elements_eV": {"Cd": -0.56, "Zn": -0.56, "Te": -0.56, "Zr": -0.14, "Fe": -0.82, "Al": -0.41}, "cells": [{"contact_face": "(11-20)", "contact_strains_percent": [-2.7, -4.2], "area_angstrom2": 85.5, "formula": "Al12Cd15Fe6Te35Zn16Zr36", "electron_barrier_eV": 0.13, "hole_barrier_eV": 1.35, "interface_energy_J_per_m2": 0.3, "rough_electron_barriers_at_the_semiconductors_upper_and_lower_faces_from_the_field_in_its_middle_eV": [-0.01, 0.27], "depth_of_the_deepest_atom_whose_bonding_differs_from_the_bulks_angstrom": 4.6, "k_mesh": [4, 2, 1], "largest_force_eV_per_angstrom": 0.084, "relaxation_settled": true, "thickest_mixed_layer_angstrom": 0.0, "contact_atoms": 54, "contact_atoms_over_3.6_angstrom_from_the_semiconductors": 34, "structure_from_the_learned_potential": {"lattice_angstrom": [[0.0, 6.376, 0.0], [-13.403, 0.0, 0.0], [1.764, -1.837, 36.653]], "species": ["Zr", "Zr", "Zr", "Zr", "Al", "Al", "Al", "Al", "Fe", "Fe", "Zr", "Zr", "Zr", "Zr", "Zr", "Zr", "Zr", "Zr", "Te", "Te", "Te", "Zn", "Te", "Te", "Cd", "Cd", "Zn", "Te", "Zn", "Te", "Zn", "Te", "Te", "Cd", "Te", "Cd", "Te", "Cd", "Zn", "Te", "Zn", "Te", "Zn", "Te", "Te", "Cd", "Te", "Cd", "Te", "Cd", "Zn", "Te", "Zn", "Te", "Zn", "Te", "Te", "Cd", "Te", "Cd", "Te", "Cd", "Zn", "Te", "Zn", "Te", "Zn", "Te", "Te", "Cd", "Te", "Cd", "Te", "Cd", "Zn", "Zn", "Zn", "Te", "Te", "Te", "Te", "Te", "Te", "Cd", "Zr", "Zr", "Zr", "Zr", "Fe", "Fe", "Al", "Al", "Al", "Al", "Zr", "Zr", "Zr", "Zr", "Zr", "Zr", "Zr", "Zr", "Zr", "Zr", "Zr", "Zr", "Al", "Al", "Al", "Al", "Fe", "Fe", "Zr", "Zr", "Zr", "Zr", "Zr", "Zr", "Zr", "Zr"], "cartesian_positions_angstrom": [[-9.003, 4.815, -15.271], [-8.995, 1.623, -15.265], [-12.379, 4.8, -15.26], [-12.379, 1.623, -15.26], [-1.782, 1.617, -14.357], [-6.195, 1.643, -14.345], [-6.189, 4.839, -14.268], [-1.806, 4.85, -14.246], [-10.692, 6.358, -14.21], [-10.678, 3.232, -14.197], [-3.983, 3.259, -13.185], [-4.023, 6.378, -13.143], [-7.991, 3.281, -12.673], [-13.382, 6.401, -12.659], [-7.964, 0.038, -12.636], [-13.423, 3.237, -12.642], [-10.675, 1.594, -12.394], [-10.759, 4.757, -12.186], [-2.139, 1.561, -11.551], [-5.83, 1.697, -11.562], [-4.38, 4.959, -10.378], [-12.018, 2.561, -10.193], [-8.578, 4.972, -10.134], [-13.118, 5.089, -10.017], [-8.701, 1.928, -10.025], [-2.153, 3.682, -9.473], [-8.741, -0.036, -7.723], [-11.103, 1.529, -7.897], [-4.539, -0.093, -7.964], [-6.661, 1.565, -7.907], [-13.352, 0.124, -7.658], [-2.242, 1.441, -7.778], [-8.936, 4.912, -5.585], [-11.169, 3.188, -5.585], [-4.468, 4.912, -5.585], [-6.702, 3.188, -5.585], [-13.403, 4.912, -5.585], [-2.234, 3.188, -5.585], [-8.936, 0.0, -3.351], [-11.169, 1.464, -3.351], [-4.468, 0.0, -3.351], [-6.702, 1.464, -3.351], [-13.403, 0.0, -3.351], [-2.234, 1.464, -3.351], [-8.936, 4.912, -1.117], [-11.169, 3.188, -1.117], [-4.468, 4.912, -1.117], [-6.702, 3.188, -1.117], [-13.403, 4.912, -1.117], [-2.234, 3.188, -1.117], [-8.936, 0.0, 1.117], [-11.169, 1.464, 1.117], [-4.468, 0.0, 1.117], [-6.702, 1.464, 1.117], [-13.403, 0.0, 1.117], [-2.234, 1.464, 1.117], [-8.936, 4.912, 3.351], [-11.169, 3.188, 3.351], [-4.468, 4.912, 3.351], [-6.702, 3.188, 3.351], [-13.403, 4.912, 3.351], [-2.234, 3.188, 3.351], [-8.936, 0.0, 5.585], [-11.169, 1.464, 5.585], [-4.468, 0.0, 5.585], [-6.702, 1.464, 5.585], [-13.403, 0.0, 5.585], [-2.234, 1.464, 5.585], [-8.933, 4.922, 7.76], [-11.13, 3.12, 7.858], [-4.51, 4.846, 7.775], [-6.731, 3.121, 7.858], [-13.355, 4.844, 7.772], [-2.23, 3.2, 7.788], [-8.926, 0.291, 9.783], [-13.372, 6.294, 9.947], [-4.481, 6.295, 9.95], [-2.226, 1.334, 9.943], [-11.226, 1.506, 10.346], [-6.63, 1.508, 10.347], [-8.935, 4.476, 11.364], [-13.227, 4.712, 12.184], [-4.642, 4.709, 12.184], [-2.227, 2.013, 12.619], [-7.221, 6.235, 13.122], [-10.692, 2.948, 13.124], [-7.171, 2.948, 13.124], [-10.644, 6.237, 13.13], [-8.936, 4.585, 14.063], [-8.933, 1.403, 14.148], [-0.012, 0.03, 14.329], [-4.454, 0.026, 14.33], [-13.392, 2.775, 14.405], [-4.471, 2.774, 14.402], [-2.23, 4.59, 14.985], [-2.231, 1.405, 15.378], [-6.33, 1.37, 15.907], [-11.535, 1.368, 15.912], [-6.267, 4.58, 15.908], [-11.598, 4.58, 15.916], [-8.932, 6.136, 16.174], [-8.932, 3.017, 16.174], [-0.567, 3.002, 17.365], [-0.569, 6.147, 17.343], [-3.889, 3.003, 17.363], [-3.886, 6.146, 17.344], [-6.703, 2.982, 18.309], [-6.699, 6.164, 18.315], [-11.154, 2.972, 18.312], [-11.159, 6.17, 18.322], [-2.229, 1.383, 18.44], [-2.229, 4.586, 18.443], [-8.926, 1.381, 19.137], [-8.932, 4.564, 19.133], [-12.962, 1.408, 19.973], [-12.951, 4.554, 19.942], [-4.903, 1.406, 19.964], [-4.904, 4.564, 19.95], [-2.227, 2.983, 20.44], [-2.226, 6.171, 20.456]]}, "structure_relaxed_in_r2scan": {"lattice_angstrom": [[0.0, 6.376, 0.0], [-13.403, 0.0, 0.0], [1.764, -1.767, 36.73]], "species": ["Zr", "Zr", "Zr", "Zr", "Al", "Al", "Al", "Al", "Fe", "Fe", "Zr", "Zr", "Zr", "Zr", "Zr", "Zr", "Zr", "Zr", "Te", "Te", "Te", "Zn", "Te", "Te", "Cd", "Cd", "Zn", "Te", "Zn", "Te", "Zn", "Te", "Te", "Cd", "Te", "Cd", "Te", "Cd", "Zn", "Te", "Zn", "Te", "Zn", "Te", "Te", "Cd", "Te", "Cd", "Te", "Cd", "Zn", "Te", "Zn", "Te", "Zn", "Te", "Te", "Cd", "Te", "Cd", "Te", "Cd", "Zn", "Te", "Zn", "Te", "Zn", "Te", "Te", "Cd", "Te", "Cd", "Te", "Cd", "Zn", "Zn", "Zn", "Te", "Te", "Te", "Te", "Te", "Te", "Cd", "Zr", "Zr", "Zr", "Zr", "Fe", "Fe", "Al", "Al", "Al", "Al", "Zr", "Zr", "Zr", "Zr", "Zr", "Zr", "Zr", "Zr", "Zr", "Zr", "Zr", "Zr", "Al", "Al", "Al", "Al", "Fe", "Fe", "Zr", "Zr", "Zr", "Zr", "Zr", "Zr", "Zr", "Zr"], "cartesian_positions_angstrom": [[-9.03, 4.766, -15.291], [-9.014, 1.576, -15.269], [-12.367, 4.75, -15.282], [-12.381, 1.564, -15.25], [-1.787, 1.547, -14.374], [-6.206, 1.581, -14.389], [-6.21, 4.803, -14.341], [-1.793, 4.796, -14.308], [-10.689, 6.294, -14.235], [-10.704, 3.186, -14.235], [-4.005, 3.197, -13.309], [-4.045, 6.32, -13.214], [-7.975, 3.222, -12.722], [-13.398, 6.339, -12.666], [-7.943, 0.01, -12.674], [-13.416, 3.165, -12.656], [-10.681, 1.541, -12.391], [-10.744, 4.707, -12.228], [-2.17, 1.516, -11.561], [-5.812, 1.678, -11.538], [-4.36, 4.92, -10.262], [-12.068, 2.494, -10.199], [-8.633, 5.087, -10.129], [-12.977, 5.104, -10.006], [-8.724, 2.029, -10.07], [-2.032, 3.687, -9.567], [-8.771, 0.002, -7.734], [-11.104, 1.539, -7.876], [-4.518, -0.047, -7.988], [-6.68, 1.579, -7.89], [-13.345, 0.119, -7.688], [-2.211, 1.473, -7.781], [-8.936, 4.912, -5.585], [-11.169, 3.188, -5.585], [-4.468, 4.912, -5.585], [-6.702, 3.188, -5.585], [-13.403, 4.912, -5.585], [-2.234, 3.188, -5.585], [-8.936, 0.0, -3.351], [-11.169, 1.464, -3.351], [-4.468, 0.0, -3.351], [-6.702, 1.464, -3.351], [-13.403, 0.0, -3.351], [-2.234, 1.464, -3.351], [-8.936, 4.912, -1.117], [-11.169, 3.188, -1.117], [-4.468, 4.912, -1.117], [-6.702, 3.188, -1.117], [-13.403, 4.912, -1.117], [-2.234, 3.188, -1.117], [-8.936, 0.0, 1.117], [-11.169, 1.464, 1.117], [-4.468, 0.0, 1.117], [-6.702, 1.464, 1.117], [-13.403, 0.0, 1.117], [-2.234, 1.464, 1.117], [-8.936, 4.912, 3.351], [-11.169, 3.188, 3.351], [-4.468, 4.912, 3.351], [-6.702, 3.188, 3.351], [-13.403, 4.912, 3.351], [-2.234, 3.188, 3.351], [-8.936, 0.0, 5.585], [-11.169, 1.464, 5.585], [-4.468, 0.0, 5.585], [-6.702, 1.464, 5.585], [-13.403, 0.0, 5.585], [-2.234, 1.464, 5.585], [-8.934, 4.904, 7.747], [-11.132, 3.101, 7.91], [-4.512, 4.828, 7.73], [-6.735, 3.101, 7.909], [-13.355, 4.828, 7.729], [-2.232, 3.19, 7.829], [-8.931, 0.246, 9.801], [-13.378, 6.266, 9.924], [-4.483, 6.267, 9.924], [-2.229, 1.319, 9.959], [-11.217, 1.483, 10.332], [-6.645, 1.483, 10.331], [-8.93, 4.475, 11.419], [-13.132, 4.716, 12.114], [-4.729, 4.717, 12.115], [-2.228, 1.838, 12.665], [-7.216, 6.21, 13.178], [-10.682, 2.934, 13.156], [-7.179, 2.934, 13.154], [-10.645, 6.209, 13.18], [-8.93, 4.578, 14.166], [-8.931, 1.404, 14.231], [-0.023, 0.044, 14.255], [-4.433, 0.046, 14.256], [-13.412, 2.838, 14.364], [-4.446, 2.838, 14.363], [-2.226, 4.632, 15.18], [-2.227, 1.427, 15.396], [-6.323, 1.386, 15.907], [-11.538, 1.381, 15.908], [-6.256, 4.606, 15.911], [-11.606, 4.604, 15.919], [-8.932, 6.147, 16.243], [-8.931, 3.008, 16.244], [-0.57, 3.036, 17.385], [-0.563, 6.198, 17.381], [-3.888, 3.04, 17.381], [-3.894, 6.199, 17.375], [-6.703, 3.002, 18.318], [-6.708, 6.182, 18.329], [-11.16, 2.984, 18.325], [-11.157, 6.188, 18.338], [-2.23, 1.427, 18.443], [-2.231, 4.631, 18.415], [-8.925, 1.405, 19.2], [-8.935, 4.58, 19.216], [-12.958, 1.421, 20.029], [-12.926, 4.569, 20.001], [-4.918, 1.43, 20.014], [-4.923, 4.589, 19.989], [-2.228, 3.036, 20.434], [-2.228, 6.202, 20.478]]}}], "notes_on_the_results": {"notes": ["in cell 1 the two interfaces together are rich in the semiconductor's anions, as the search could choose among a face's endings and add atoms; a real contact with fewer to draw on could have another barrier", "at electron barriers under 0.16 eV the Fermi level is inside r²SCAN's own conduction band, whose electrons may hold the barrier up", "the search could add or remove atoms at the chemical potentials given, as if from a reservoir, and the interface energy includes what that gained; had the two crystals been their only source, with pure elements left over or the alloy's proportions shifted, the same cells would give 0.51 J/m², or less if those elements reacted in turn"]}, "run_times": ["structure search with the learned potential PET-MAD (120 atoms): 969 s on 16 vCPUs (AMD EPYC).", "r²SCAN relaxation in our DFT code (120 atoms): 239 s on 16 vCPUs (AMD EPYC).", "r²SCAN single point in our DFT code (120 atoms): 492 s on 16 vCPUs (AMD EPYC)."]}